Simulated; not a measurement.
{"formula": "BaY2GeN4", "space_group": "Cmcm", "property": "elastic stiffness", "method": {"name": "r²SCAN, from the stresses under strains of about 1% with the atoms relaxed, at 0 K", "program": "dft", "known_error": "In our tests of r²SCAN on semiconductors and insulators without moments, the bulk modulus was typically 6% from the measured one (167 crystals), and the shear modulus 4%, mostly too high (57)."}, "notes": ["The constants are the independent ones, in Voigt's notation, with x along a and y in the plane of a and b.", "The first three moduli are a polycrystal's, as Hill's means of Reuss's and Voigt's bounds, and they give the sound speeds and the Debye temperature. The hydrostatic bulk modulus is a single crystal's, in the limit of zero pressure. The minimum conductivity is Cahill's estimate of what vibrations alone would carry in the same solid fully disordered, at high temperature, and isn't the crystal's.", "An elastically stable crystal can still have unstable vibrations.", "The remaining notes are on the crystal's structure and ground state.", "The gap in r²SCAN is typically 20 to 30% too narrow, by our tests."], "structure": {"cell": {"a": 3.433, "b": 12.198, "c": 11.83}, "sites": [["Ba", "4c", 0, 0.0904, 0.25], ["Y", "8f", 0, 0.3692, 0.0396], ["Ge", "4c", 0, 0.819, 0.25], ["N", "4a", 0, 0, 0], ["N", "4c", 0, 0.4054, 0.25], ["N", "8f", 0, 0.2576, 0.6176]], "relaxed_in": "r²SCAN", "starting_structure": "a calculated one from the Alexandria database"}, "values": {"bulk_modulus_GPa": 134, "shear_modulus_GPa": 85.0, "young_modulus_GPa": 211, "poisson_ratio": 0.24, "elastically_stable": true, "elastic_constants_GPa": {"C11": 255, "C12": 65.7, "C13": 63.6, "C22": 271, "C23": 72.3, "C33": 280, "C44": 65.4, "C55": 88.7, "C66": 75.8}, "density_g_per_cm3": 5.95, "hydrostatic_bulk_modulus_GPa": 134, "bulk_modulus_bounds_GPa": [134, 134], "shear_modulus_bounds_GPa": [83.8, 86.3], "universal_anisotropy_index": 0.15, "bulk_over_shear_modulus": 1.58, "young_moduli_along_x_y_z_GPa": [231, 243, 252], "linear_compressibilities_along_x_y_z_per_TPa": [2.72, 2.4, 2.33], "longitudinal_sound_speed_km_per_s": 6.45, "transverse_sound_speed_km_per_s": 3.78, "mean_sound_speed_km_per_s": 4.19, "debye_temperature_K": 501, "minimum_lattice_thermal_conductivity_W_per_m_K": 1.3}, "ground_state": {"method": "r²SCAN", "program": "dft", "energy_above_hull_meV_per_atom": 64, "magnetic_order": "none"}, "run_times": {"this_property": ["r²SCAN relaxation in a fixed cell for the elastic constants, 7 runs (16 atoms, 80 k-points): from 9 s (2 steps) to 17 s (5 steps) on 16 vCPUs, summing to 89 s."]}}